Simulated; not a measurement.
{"formula": "CuMgZnF6", "space_group": "P4_2nm", "property": "effective masses", "method": {"name": "r²SCAN without spin–orbit coupling or phonons, as the bare bands' conductivity masses, averaged over each edge's carriers at 300 K", "program": "The DFT code and BoltzTraP2 26.3.1", "known_error": "We have no test on magnets or on bands as narrow as its electrons' and holes', whose masses depend strongly on the functional, and whose real carriers often hop as small polarons."}, "notes": ["A carrier's mass is the harmonic mean over directions.", "The distance to the next band is the least at one k-point, among the states within 0.1 eV of the edge.", "The masses are averaged over magnetic domains.", "Spin–orbit coupling splits a degenerate valence top, and can make the holes' density-of-states mass lighter.", "The moments are held in their order, which a real crystal may have lost at 300 K. Another order, even of nearly the same energy, can halve or double a heavy mass.", "Values are capped at 50 mₑ. A heavier mass is only rough, and the interpolation's noise can make it far too light.", "The remaining notes are on the crystal's structure and ground state.", "r²SCAN can choose the wrong magnetic order, or give one to a crystal that really has none."], "caution": "Some of these results are doubtful; see the notes after them.", "structure": {"cell": {"a": 4.6, "c": 9.493}, "sites": [["Cu", "2a", 0, 0, 0], ["Mg", "2a", 0, 0, 0.3331], ["Zn", "2a", 0, 0, 0.669], ["F", "4c", 0.1977, 0.1977, 0.1724], ["F", "4c", 0.2041, 0.2041, 0.4975], ["F", "4c", 0.2021, 0.2021, 0.8322]], "relaxed_in": "r²SCAN", "starting_structure": "a calculated one from the Alexandria database"}, "values": {"electron_mass_mₑ": "over 50", "electron_masses_by_direction_mₑ": {"in the ab plane": "over 50", "along c": "over 50"}, "electron_density_of_states_mass_mₑ": 27, "effective_density_of_conduction_states_at_300_K_per_cm3": 3.4e+21, "distance_to_the_next_conduction_band_of_its_spin_eV": 0.0, "hole_mass_mₑ": "over 50", "hole_masses_by_direction_mₑ": {"in the ab plane": "over 50", "along c": "over 50"}, "hole_density_of_states_mass_mₑ": 42, "effective_density_of_valence_states_at_300_K_per_cm3": 6.8e+21, "distance_to_the_next_valence_band_of_its_spin_eV": 0.0}, "ground_state": {"method": "r²SCAN", "program": "dft", "energy_above_hull_meV_per_atom": 24, "magnetic_order": "antiferromagnetic"}, "notes_on_the_results": {"notes": ["Electrons: 72 mₑ in the ab plane and 290 along c, with a harmonic mean of 96. Their density-of-states mass, with all bands and valleys, is 26.5 mₑ. At the edge's own wavevector, the next band of its spin lies 0.02 eV higher. Among the states within 0.1 eV of the edge, that vertical distance falls to zero.", "Holes: 1000 mₑ in the ab plane and 130 along c, with a harmonic mean of 320. Their density-of-states mass, with all bands and valleys, is 41.7 mₑ. Two bands of one spin meet at the edge.", "The gap of these bands, 1.12 eV, is well under HSE06's, 4.48, but HSE06 can overstate the gaps of such compounds, so either may be the nearer.", "The magnetic cell is twice as large as the crystal's primitive cell. That folds the bands, so the next band can be the same one, brought from another wavevector.", "The remaining notes are on the crystal's structure and ground state.", "Without a U, the gap in r²SCAN of a compound with moments on an open d shell can be several times too narrow."]}, "run_times": {"this_property": ["r²SCAN single point with band energies, 5 runs (36 atoms, 96 k-points, spin-polarised): from 46 s (bands at 1 k-point) to 4.6 min (bands at 320 k-points) on 16 vCPUs (AMD EPYC), summing to 12 min.", "BoltzTraP2, band interpolation and Boltzmann transport (36 atoms, 8 bands, 53 irreducible k-points): 3 s on 4 vCPUs (AMD EPYC).", "Together these used 3.3 vCPU-hours."]}}